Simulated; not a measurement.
{"formula": "Y2Sc2Ga2O", "space_group": "I4/mmm", "property": "orbital make-up of the electronic states", "method": {"name": "r²SCAN, with Löwdin's projections of the states", "program": "our DFT code", "known_error": "In our tests on 61 crystals, our DFT code and VASP agreed within 0.05 eV on a centre and 1 point on a share nine times in ten, but another choice of orbitals often changes a share by 10 to 60% of itself, and typically moves a centre by 0.1 eV, or by 0.3 for an early metal's d and 0.7 for a metal's p."}, "notes": ["Our DFT code projects the states on free atoms' orbitals, made orthogonal by Löwdin's method, and our own script averages over energy, so counts and shares are approximate.", "A shell's centre is the mean energy of the middle 80% of its filled states, over all its element's atoms, and its marks are the means around their 10% and 90% points. Its count includes its share of the bonds, so a formally empty shell has one too.", "What a shell has below the lowest energy that is counted, as in the 2s bands of N, O and F, is left out, so its count can be short.", "Energies are from the Fermi level, and states are counted down to −12 eV, or −17 for Ga 4s. A shell may have gaps between its marks, so its centre is a mean and needn't be a level. Weight in a distant band can pull a mark far out, and the centre too.", "Densities of states are of both spins, and are converged to about 5%, except beside narrow peaks and in dips. Those at the Fermi level are averaged over about 0.1 eV, so beside a steep edge they take in its tail.", "The rest of the states lies in shells that aren't named, such as most elements' outer s, or in no orbital, as between the atoms. Most metals' empty p shells aren't projected on, so their neighbours' counts and shares take in part of that weight.", "The d shells of Y and Sc are wide enough to take in part of the neighbours' states, so their weight in the filled states and at the Fermi level can be too high."], "structure": {"cell": {"a": 4.295, "c": 15.4}, "sites": [["Y", "4e", 0, 0, 0.1685], ["Sc", "4c", 0, 0.5, 0], ["Ga", "4e", 0, 0, 0.3693], ["O", "2a", 0, 0, 0]], "relaxed_in": "r²SCAN", "starting_structure": "a calculated one from the Alexandria database"}, "values": {"filled_shells": {"Y 4d": {"electrons_per_atom": 1.8, "centre_eV": -2.05, "lower_mark_eV": -6.3, "upper_mark_eV": -0.6}, "Sc 3d": {"electrons_per_atom": 1.7, "centre_eV": -2.6, "lower_mark_eV": -6.8, "upper_mark_eV": -0.7}, "Ga 4s": {"electrons_per_atom": 1.2, "centre_eV": -6.37, "lower_mark_eV": -7.5, "upper_mark_eV": -5.0}, "Ga 4p": {"electrons_per_atom": 2.8, "centre_eV": -1.67, "lower_mark_eV": -3.2, "upper_mark_eV": -0.8}, "O 2p": {"electrons_per_atom": 4.9, "centre_eV": -6.69, "lower_mark_eV": -7.5, "upper_mark_eV": -6.0}}, "states_at_the_fermi_level_per_eV_per_atom": 0.21, "mean_states_per_eV_per_atom_in_ranges_from_the_fermi_level": {"−1.5 to 0 eV": 0.61, "−0.3 to 0 eV": 0.15, "0 to 0.3 eV": 0.79, "0 to 1.5 eV": 0.76}, "shares_at_the_fermi_level_percent": {"Y 4d": 66, "Sc 3d": 17, "Ga 4p": 11, "O 2p": 1, "Ga 4s": 1, "the rest": 5}, "states_at_the_fermi_level_per_eV_per_atom_of_its_element": {"Y 4d": 0.49, "Sc 3d": 0.13, "Ga 4s": 0.004, "Ga 4p": 0.079, "O 2p": 0.012}}, "ground_state": {"method": "r²SCAN", "program": "our DFT code", "energy_above_hull_meV_per_atom": 0, "magnetic_order": "none"}, "notes_on_the_results": {"notes": ["Within 1.5 eV of the Fermi level the density of states, per eV and atom and averaged over about 0.1 eV, is highest (1.33) at −1.20 eV. It stays above half of that from −1.43 to −0.78 eV. Within 1.5 eV of the Fermi level it is lowest (0.13) at −0.10 eV."]}, "run_times": {"this_property": ["Our DFT code, r²SCAN single point with density of states (7 atoms, 9×9×9 k-mesh, 16×16×16 k-mesh for the density of states): 18 s on 16 vCPUs (AMD EPYC)."]}}